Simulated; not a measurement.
{"formula": "FeVO4·H2O", "space_group": "P-1", "property": "Bader charges", "method": {"name": "r²SCAN+U (U = 2.5 eV on Fe and 1 eV on V), with Bader's analysis of the density", "program": "our DFT code", "known_error": "In our tests on over 100 crystals, our DFT code's and VASP's mean charges of an element differed by 0.01 e in the median, and by about 0.3 e at most, in perchlorates, where our DFT code's match a calculation with all the electrons."}, "notes": ["Sites are numbered by element in the order of the structure's list, and are given only where an element's atoms differ by 0.05 e or more.", "A Bader charge is not an oxidation state: in a salt it's usually smaller, and in an alloy it also counts how the atoms share the space.", "Our own script averages the atoms' charges, and gives any maximum of the density on a bond between two like atoms of a non-metal or metalloid to those atoms.", "The remaining notes are on the crystal's structure and ground state.", "In our tests on oxides, the gap in r²SCAN with a U missed measured ones by 0.5 eV on average, and was about as often too wide as too narrow.", "r²SCAN+U can choose the wrong magnetic order, or give one to a crystal that really has none."], "values": {"mean_charges_e": {"Fe": 2.02, "V": 2.31, "O": -1.12, "H": 0.64}, "charges_of_unlike_sites_e": {"O1": -1.01, "O2": -1.17, "O3": -1.08, "O4": -1.25, "O5": -1.1}, "mean_basin_volumes_Å3": {"Fe": 7.6, "V": 7.5, "O": 15.4, "H": 1.7}}, "structure": {"cell": {"a": 5.478, "b": 5.654, "c": 6.654, "alpha": 100.65, "beta": 95.08, "gamma": 107.22}, "sites": [["Fe", "2i", 0.1354, 0.2206, 0.2006], ["V", "2i", 0.2407, 0.3772, 0.7454], ["O", "2i", 0.1192, 0.2631, 0.4956], ["O", "2i", 0.1237, 0.1365, 0.8811], ["O", "2i", 0.1456, 0.6334, 0.8353], ["O", "2i", 0.4095, 0.0344, 0.237], ["O", "2i", 0.4276, 0.5294, 0.2221], ["H", "2i", 0.3709, 0.8507, 0.2063], ["H", "2i", 0.4206, 0.8892, 0.8003]], "relaxed_in": "r²SCAN+U (U = 2.5 eV on Fe and 1 eV on V)", "starting_structure": "a measured one from the Crystallography Open Database"}, "ground_state": {"method": "r²SCAN+U", "program": "our DFT code", "energy_above_hull_meV_per_atom": 0, "magnetic_order": "antiferromagnetic"}, "run_times": {"this_property": ["Our DFT code, r²SCAN+U single point with Bader charges (36 atoms, 108 k-points, spin-polarised): 74 s on 16 vCPUs (AMD EPYC)."]}}